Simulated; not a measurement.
{"material": "amorphous Sn₆₂In₂₁Ga₁₇ oxide", "nominal_atomic_percent": {"Ga": 6.05, "In": 7.47, "O": 64.41, "Sn": 22.06}, "how_its_cells_were_made": "The learned potential PET-MAD-S 1.6 cooled 6 melts of about 102 atoms (starting temperature 3200 to 3600 K) at 70 to 78 K/ps, with its pressure corrected to DFT's, to 45% of their starting temperature, and then to 300 K in a few ps. VASP, in r²SCAN+rVV10 without spin, then relaxed each glass's atoms and volume at 0 K. Springs kept the hot anions from pairing. So fast a quench leaves more disorder than a real glass has, and the composition may really crystallise or unmix.", "cell": "Number 4 of 5. One cell's values scatter about the glass's.", "atoms_in_the_cell": {"Ga": 6, "In": 8, "O": 67, "Sn": 23}, "structure": {"method": "A learned potential's quench, last relaxed in r²SCAN+rVV10 by our DFT code.", "cubic_cell_side_angstrom": 10.894, "positions_angstrom": {"Ga": [[5.29, 7.38, 1.57], [8.22, 7.28, 9.02], [6.15, 3.15, 5.8], [7.84, 9.1, 0.88], [4.41, 4.89, 3.53], [1.06, 0.95, 7.74]], "In": [[5.6, 4.44, 0.37], [2.33, 9.18, 8.76], [6.13, 6.38, 5.86], [7.47, 4.44, 8.47], [3.2, 1.9, 9.97], [4.62, 1.91, 3.02], [9.55, 10.89, 9.37], [5.59, 9.79, 3.97]], "O": [[3.96, 10.2, 5.26], [9.54, 5.26, 3.27], [8.25, 2.22, 2.67], [4.96, 0.81, 10.4], [1.23, 5.81, 6.4], [7.11, 8.22, 5.49], [9.05, 9.82, 7.21], [1.88, 1.63, 6.17], [3.32, 3.55, 2.9], [7.87, 10.78, 1.65], [1.0, 4.87, 9.36], [3.41, 6.31, 8.29], [6.88, 8.4, 8.3], [10.25, 4.21, 6.32], [10.07, 7.29, 5.2], [6.09, 8.73, 0.45], [7.55, 0.46, 9.88], [2.62, 10.84, 0.17], [9.54, 3.9, 8.82], [4.18, 5.68, 5.13], [7.93, 3.33, 5.19], [1.41, 5.74, 3.38], [1.4, 9.33, 2.49], [5.73, 10.88, 7.4], [7.35, 5.93, 4.25], [4.79, 7.7, 6.82], [4.57, 6.48, 10.67], [9.52, 6.38, 10.21], [5.88, 2.54, 1.43], [0.65, 10.24, 5.3], [8.59, 6.08, 7.59], [7.77, 4.63, 1.33], [1.47, 2.31, 0.94], [7.12, 0.02, 4.87], [6.75, 6.12, 9.53], [8.34, 7.51, 1.79], [2.82, 0.22, 8.13], [9.21, 9.39, 3.72], [8.81, 8.83, 10.15], [10.83, 10.09, 0.1], [10.71, 4.29, 0.99], [6.2, 8.11, 3.09], [1.79, 7.7, 10.18], [10.6, 7.58, 8.27], [6.04, 4.62, 6.93], [6.79, 3.1, 9.97], [1.3, 2.09, 9.2], [5.83, 3.73, 3.91], [10.12, 1.43, 7.84], [0.06, 7.25, 1.4], [0.44, 10.09, 8.29], [3.69, 8.32, 1.63], [4.86, 1.92, 5.22], [2.32, 0.76, 3.39], [2.69, 7.79, 4.25], [5.23, 5.64, 2.1], [7.3, 2.32, 7.38], [0.63, 3.4, 3.93], [2.34, 5.63, 1.15], [1.93, 8.48, 6.79], [4.48, 2.27, 8.06], [4.8, 10.84, 2.35], [4.24, 9.05, 9.51], [10.63, 0.8, 2.78], [9.72, 1.31, 5.12], [9.57, 1.77, 10.84], [3.71, 3.89, 10.41]], "Sn": [[8.72, 0.38, 3.53], [7.65, 1.78, 0.71], [2.98, 6.85, 6.25], [1.94, 7.37, 2.23], [3.92, 0.9, 6.62], [7.17, 9.72, 6.74], [7.76, 4.12, 3.33], [9.15, 2.55, 6.57], [4.43, 9.99, 0.47], [5.17, 7.39, 8.9], [0.74, 1.48, 4.48], [1.5, 3.99, 2.16], [10.86, 3.17, 10.21], [10.75, 8.09, 10.45], [8.27, 7.68, 3.87], [9.42, 5.83, 1.27], [10.56, 5.53, 7.95], [2.74, 5.69, 10.08], [2.27, 9.72, 4.28], [10.74, 8.82, 6.59], [1.1, 0.22, 1.44], [0.04, 5.36, 4.78], [6.13, 1.41, 8.85]]}}, "density": {"method": "The volume that VASP's r²SCAN+rVV10 gave after the learned potential's quench.", "known_error": "It was 4% from the measured density (root mean square) in 45 oxide glasses and dense films.", "g_per_cm3": 6.6}, "thermal_conductivity": {"method": "Calculated by the harmonic theory of Allen and Feldman, in r²SCAN+rVV10 without spin, by our plane-wave PAW DFT code. That relaxed the cell's atoms again at its volume, to 0.003 eV/Å, and found its force constants by perturbation theory, at 500 eV and Γ. They were interpolated to 4×4×4 wavevectors, with the long-ranged forces of the Born charges. A mode's diffusivity sums its couplings to the others by the heat flux, and we gave that sum's delta function a Gaussian's standard deviation of 1 meV, which is four spacings of the lower half of the modes. The modes have Bose–Einstein statistics, and the structure is frozen at every temperature. Anharmonicity, the long free paths of sound waves, any electrons' heat and a film's interfaces are left out.", "known_error": "It usually reads low, and it failed its check on films. For about 55 bulk oxide glasses at room temperature, it gave a median 0.8 of the measured value, and 0.65 to 1.1 for eight in ten. About a quarter of those were measured as diffusivities, which we multiplied by our own heat capacities. For 19 oxide and nitride films the median was 0.8 too, but that range was 0.5 to 1.6, and it predicted the changes between one laboratory's films no better than assuming none. In–Zn and In–Ga–Zn oxides read 0.45 to 0.75, and no oxide of Hf or Zr could be checked. Other temperatures are nearly unchecked, and the cold values can be much lower still, as Si₃N₄'s was at 100 K.", "at_300_k_w_per_m_k": 0.869, "along_x_y_and_z_at_300_k_w_per_m_k": [0.908, 0.877, 0.822], "by_temperature_w_per_m_k": {"100 K": 0.469, "150 K": 0.628, "200 K": 0.738, "250 K": 0.815, "300 K": 0.869, "400 K": 0.936, "500 K": 0.973, "600 K": 0.995}}, "dielectric_response": {"method": "Perturbation theory in r²SCAN+rVV10 by our DFT code, on a shifted 2×2×2 mesh, with the ions' part from the harmonic modes at Γ. One soft mode can dominate that part in a cell.", "known_error": "These weren't themselves checked against measurements. In 356 oxide cells both constants were a median 2% above those of a method in VASP, whose static constant erred by about 25% against measured oxides. That one was 1.6 to 1.8 times too high for five of nine films with much La or Zr, and only 0.4 to 0.6 of the four highest measured constants, those of Nb₂O₅, SrTa₂O₆, LaLuO₃ and a bismuth borate.", "electronic_dielectric_constant": 4.31, "static_dielectric_constant": 15.3, "mean_born_charges_e": {"Ga": 3.05, "In": 3.36, "O": -2.11, "Sn": 4.17}}, "notes_on_the_results": {"remarks": ["One melt gave no relaxation. The relaxation stalled."]}, "run_times": ["r²SCAN+rVV10 relaxation, perturbation theory with a field and Allen–Feldman sums in our DFT code (104 atoms): 758 s on 16 vCPUs (AMD EPYC)."]}